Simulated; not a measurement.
{"formula": "PbSnTe2", "space_group": "R-3m", "property": "orbital make-up of the electronic states", "method": {"name": "r²SCAN+rVV10, with Löwdin's projections of the states", "program": "our DFT code", "known_error": "In our tests on 61 crystals, our DFT code and VASP agreed within 0.05 eV on a centre and 1 point on a share nine times in ten, but another choice of orbitals often changes a share by 10 to 60% of itself, and typically moves a centre by 0.1 eV, or by 0.3 for an early metal's d and 0.7 for a metal's p."}, "notes": ["Our DFT code projects the states on free atoms' orbitals, made orthogonal by Löwdin's method, and our own script averages over energy, so counts and shares are approximate.", "A shell's centre is the mean energy of the middle 80% of its filled states, over all its element's atoms, and its marks are the means around their 10% and 90% points. Its count includes its share of the bonds, so a formally empty shell has one too.", "Energies are from the valence-band top, and states are counted down to −17 eV. A shell may have gaps between its marks, so its centre is a mean and needn't be a level. Weight in a distant band can pull a mark far out, and the centre too.", "The shares of the highest filled and the lowest empty state are means over any states that are degenerate with them. Those within 0.3 eV can differ, since a flatter band nearby can outweigh that state.", "The rest of the states lies in shells that aren't named, such as most elements' outer s, or in no orbital, as between the atoms.", "These states are calculated without spin–orbit coupling, which would split Pb 6p, Sn 5p and Te 5p, and could mix or swap the make-up of the band edges.", "The remaining notes are on the crystal's structure and ground state.", "Without spin–orbit coupling, the gap in r²SCAN+rVV10 of a compound of Pb, Bi or Po can be far wider than the real one, as it is in PbTe and Bi₂Te₃.", "With spin–orbit coupling a gap in r²SCAN+rVV10 is usually too narrow, so it needn't be nearer the real one than the gap without."], "structure": {"cell": {"a": 4.534, "c": 22.218}, "sites": [["Pb", "3a", 0, 0, 0], ["Sn", "3b", 0, 0, 0.5], ["Te", "6c", 0, 0, 0.2473]], "relaxed_in": "r²SCAN+rVV10", "starting_structure": "a calculated one from the Materials Project"}, "values": {"filled_shells": {"Pb 6s": {"electrons_per_atom": 1.9, "centre_eV": -8.09, "lower_mark_eV": -10.4, "upper_mark_eV": -2.8}, "Pb 6p": {"electrons_per_atom": 1.8, "centre_eV": null, "lower_mark_eV": null, "upper_mark_eV": -1.2}, "Sn 5s": {"electrons_per_atom": 1.9, "centre_eV": -6.23, "lower_mark_eV": -9.3, "upper_mark_eV": -0.9}, "Sn 5p": {"electrons_per_atom": 1.9, "centre_eV": null, "lower_mark_eV": null, "upper_mark_eV": -1.7}, "Te 5s": {"electrons_per_atom": 1.8, "centre_eV": -11.31, "lower_mark_eV": -12.2, "upper_mark_eV": -7.8}, "Te 5p": {"electrons_per_atom": 4.4, "centre_eV": -2.7, "lower_mark_eV": -6.0, "upper_mark_eV": -1.0}}, "shares_within_0.3_eV_of_the_valence_band_top_percent": {"Te 5p": 58, "Sn 5s": 19, "Pb 6s": 8, "Pb 6p": 6, "Sn 5p": 5, "Te 5s": 2, "the rest": 2}, "shares_within_0.3_eV_of_the_conduction_band_bottom_percent": {"Pb 6p": 37, "Sn 5p": 35, "Te 5s": 17, "Te 5p": 5, "Sn 5s": 1, "the rest": 4}, "shares_of_the_highest_filled_state_percent": {"Te 5p": 65, "Sn 5s": 21, "Pb 6s": 12, "the rest": 3}, "shares_of_the_lowest_empty_state_percent": {"Sn 5p": 41, "Pb 6p": 32, "Te 5s": 23, "the rest": 4}}, "ground_state": {"method": "r²SCAN+rVV10", "program": "our DFT code", "energy_above_hull_meV_per_atom": 5, "magnetic_order": "none"}, "notes_on_the_results": {"notes": ["Part of Pb 6p lies far down, among the s bands, which pull its lower mark down to −10.7 eV, and can pull its centre too, which comes out at −3.70 eV, so neither is given as a value.", "Part of Sn 5p lies far down, among the s bands, which pull its lower mark down to −10.7 eV, and can pull its centre too, which comes out at −3.92 eV, so neither is given as a value."]}, "run_times": {"this_property": ["Our DFT code, r²SCAN+rVV10 single point with density of states (4 atoms, 8×8×8 k-mesh, 14×14×14 k-mesh for the density of states): 13 s on 16 vCPUs (AMD EPYC)."]}}